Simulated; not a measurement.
{"formula": "Zr6TiSb2", "space_group": "P-62m", "property": "electric field gradients and quadrupole couplings", "method": {"name": "r²SCAN", "program": "dft", "known_error": "In our tests on 74 crystals, 83 quadrupole couplings of various elements lay typically 10% from the measured ones, and within 25% four times in five, though small ones can be far off."}, "notes": ["The gradients are for atoms at rest. Vzz is the tensor's principal value of largest size. A coupling is the size of eQVzz/h, for the isotope's tabulated quadrupole moment Q (Stone, IAEA, INDC(NDS)-0833, 2021). A site's number counts its element's sites in the structure's order.", "Spin–orbit coupling is left out, which can move the gradients at and beside Sb. In our tests it moved some heavy elements' by next to nothing, and Bi's in Bi₂Se₃ by over half."], "caution": "Some of these results are doubtful; see the notes after them.", "structure": {"cell": {"a": 7.726, "c": 3.898}, "sites": [["Zr", "3f", 0.4035, 0, 0], ["Zr", "3g", 0.7557, 0, 0.5], ["Ti", "1a", 0, 0, 0], ["Sb", "2d", "1/3", "2/3", 0.5]], "relaxed_in": "r²SCAN", "starting_structure": "a calculated one from the Open Quantum Materials Database"}, "values": {"sites": {"Zr1": {"Vzz_1e21_V_per_m2": -7.2, "asymmetry": 0.21, "isotope": "91Zr", "quadrupole_coupling_size_MHz": 30.6, "highest_NQR_line_MHz": 9.11}, "Zr2": {"Vzz_1e21_V_per_m2": -3.26, "asymmetry": 0.3, "isotope": "91Zr", "quadrupole_coupling_size_MHz": 13.9, "highest_NQR_line_MHz": 4.09}, "Ti": {"Vzz_1e21_V_per_m2": 1.64, "asymmetry": 0.0, "isotope": "49Ti", "quadrupole_coupling_size_MHz": 9.78, "highest_NQR_line_MHz": 2.09}, "Sb": {"Vzz_1e21_V_per_m2": 2.92, "asymmetry": 0.0, "Vzz_axis": "along c", "isotope": "121Sb", "quadrupole_coupling_size_MHz": 38.4, "highest_NQR_line_MHz": 11.5}}}, "ground_state": {"method": "r²SCAN", "program": "dft", "energy_above_hull_meV_per_atom": 26, "magnetic_order": "none"}, "notes_on_the_results": {"notes": ["By Löwdin's projections, Sb's p orbital along the axis of Vzz holds 1.26 electrons, and the two across it 1.28 each on average. These counts move charge from anions to cations, so they compare only between sites with like neighbours, and to about 0.03 electron. In our tests an imbalance of under 0.2 electron followed the gradient poorly.", "At Zr1, Zr2 and Ti, a coarser mesh of k-points may change the gradient by up to a quarter, or by 0.04 × 10²¹ V/m² where it is small."]}, "run_times": {"this_property": ["r²SCAN single point with electric field gradients (9 atoms, 2,541 k-points): 21 s on 16 vCPUs (AMD EPYC).", "r²SCAN single point with electric field gradients (9 atoms, 1,296 k-points): 43 s on 4 vCPUs (AMD EPYC).", "r²SCAN single point (9 atoms, 637 k-points): 36 s on 4 vCPUs (AMD EPYC).", "Together these used 11 vCPU-minutes."]}}